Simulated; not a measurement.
{"material": "amorphous Mg₀.₈Si₀.₂O₁.₀₃N₀.₁₁ on 4H-SiC", "family": "amorphous insulators on GaN and silicon carbide", "design": {"channel": "4H-SiC", "host": "Mg", "guest": "Si", "share": 0.2, "nitrogen": 0.1}, "what": "one periodic stack of amorphous Mg₀.₈Si₀.₂O₁.₀₃N₀.₁₁ and 4H-SiC(0001), with two interfaces", "formula": "Mg44C120H24N8O66Si131", "method": "Quenched from the melt with the learned potential PET-MAD, and partly relaxed in r²SCAN with the channel's inner planes held. The barriers use this stack's line-up, HSE06 edges for the channel, and dielectric-dependent PBE0 edges for the vibrating glass. The channel is two mirrored halves, whose backs are capped with hydrogen and face each other across a gap.", "check_against_measurements": {"summary": "Barriers for holes were compared with 18 photoemission values from three groups, mostly of simple oxides on GaN. A change of insulator within one group's values was 0.63 eV off, against 1.03 eV for predicting no change, but among the metal oxides alone it was hardly better than predicting no change. Barriers for electrons failed the same check (1.6 eV off, no better than no change), and oxynitrides, the interface's own dipole and the other properties are unchecked.", "properties": {"barrier for holes": {"bar": "missed, with an error in a change of 0.63 eV, where 0.5 was allowed and predicting no change gives 1.03", "least_change_taken_as_resolved": "0.65 eV"}}, "failed": {"barrier for electrons": "an error in a change of 1.63 eV, against a bar of 0.50 and 1.60 for predicting no change"}}, "known_limit": "Against 12 measured cases on GaN and SiC, ten of this method's conduction edges were within about 0.8 eV, as often high as low. MgO's was about 3 eV too low, and that of an oxide of Al and Ti 1.5 eV too high. So a change in the barrier for electrons between insulators was no better than predicting none.", "caveats": ["By our own rule, a cell is partly crystallised if its cations' strongest Bragg peak is over half a perfect crystal's. Glassy ones have 0.15 to 0.4 of it, and some lie between.", "The hybrid's gaps of these glasses can miss those of real films by about 2 eV either way. Silica's is 9.9 eV against a measured 8.9 (Afanas'ev and Stesmans, 2000), and MgO's barriers on GaN are 2.3 eV for holes and 0.1 for electrons, against a measured 1.2 and 2.8 (Supardan and colleagues, 2019)."], "why_null": "On GaN, this method put the conduction edge about 3 eV too low for MgO, and 1.5 eV too high for an oxide of Al and Ti, so it gives no barrier for electrons for insulators like those.", "quench_ps": 13.8, "partly_crystallised": false, "strongest_bragg_peak_of_the_cations": 0.246, "barriers_ev": {"electrons": null, "holes": 2.027}, "r2scan_gap_at_one_k_point_ev": 2.269, "largest_force_left_ev_angstrom": 0.071, "structure_from_learned_potential": {"lattice_angstrom": [[9.228, 5.328, 0.0], [-9.228, 5.328, 0.0], [0.0, 0.0, 45.683]], "sites_fractional": [["Si", 0.9913, 0.5012, 0.6017], ["Si", 0.1641, 0.8397, 0.6001], ["Si", 0.9948, 0.0011, 0.6028], ["Si", 0.1662, 0.3337, 0.601], ["Si", 0.3323, 0.669, 0.5991], ["Si", 0.3329, 0.171, 0.6006], ["Si", 0.5011, 0.5094, 0.5994], ["Si", 0.6669, 0.8354, 0.5973], ["Si", 0.4968, 0.0053, 0.6015], ["Si", 0.6658, 0.3395, 0.6001], ["Si", 0.8333, 0.6704, 0.5945], ["Si", 0.827, 0.1632, 0.6016], ["C", 0.1632, 0.6674, 0.5879], ["C", 0.3329, 0.0041, 0.5863], ["C", 0.1648, 0.1682, 0.5872], ["C", 0.3311, 0.502, 0.5863], ["C", 0.4976, 0.8373, 0.5866], ["C", 0.4997, 0.3397, 0.5872], ["C", 0.6649, 0.6694, 0.5839], ["C", 0.8317, 0.0032, 0.5858], ["C", 0.6641, 0.1706, 0.5873], ["C", 0.831, 0.5, 0.5847], ["C", 1.0, 0.8381, 0.585], ["C", 0.9969, 0.3344, 0.5888], ["Si", 0.1657, 0.6665, 0.5453], ["Si", 0.3333, 0.0008, 0.5451], ["Si", 0.1659, 0.1665, 0.5455], ["Si", 0.3326, 0.4998, 0.5447], ["Si", 0.4994, 0.8346, 0.5448], ["Si", 0.4999, 0.3343, 0.5451], ["Si", 0.666, 0.667, 0.5434], ["Si", 0.8337, 0.0011, 0.5449], ["Si", 0.6661, 0.1672, 0.5453], ["Si", 0.8332, 0.4991, 0.544], ["Si", 0.0008, 0.8353, 0.5444], ["Si", 0.9993, 0.3332, 0.5458], ["C", 0.1667, 0.5, 0.5311], ["C", 0.3333, 0.8333, 0.5311], ["C", 0.1667, 1.0, 0.5311], ["C", 0.3333, 0.3333, 0.5311], ["C", 0.5, 0.6667, 0.5311], ["C", 0.5, 0.1667, 0.5311], ["C", 0.6667, 0.5, 0.5311], ["C", 0.8333, 0.8333, 0.5311], ["C", 0.6667, 1.0, 0.5311], ["C", 0.8333, 0.3333, 0.5311], ["C", 0.0, 0.6667, 0.5311], ["C", 0.0, 0.1667, 0.5311], ["Si", 0.1667, 0.5, 0.4896], ["Si", 0.3333, 0.8333, 0.4896], ["Si", 0.1667, 1.0, 0.4896], ["Si", 0.3333, 0.3333, 0.4896], ["Si", 0.5, 0.6667, 0.4896], ["Si", 0.5, 0.1667, 0.4896], ["Si", 0.6667, 0.5, 0.4896], ["Si", 0.8333, 0.8333, 0.4896], ["Si", 0.6667, 1.0, 0.4896], ["Si", 0.8333, 0.3333, 0.4896], ["Si", 0.0, 0.6667, 0.4896], ["Si", 0.0, 0.1667, 0.4896], ["C", 0.1667, 0.6667, 0.4758], ["C", 0.3333, 0.0, 0.4758], ["C", 0.1667, 0.1667, 0.4758], ["C", 0.3333, 0.5, 0.4758], ["C", 0.5, 0.8333, 0.4758], ["C", 0.5, 0.3333, 0.4758], ["C", 0.6667, 0.6667, 0.4758], ["C", 0.8333, 0.0, 0.4758], ["C", 0.6667, 0.1667, 0.4758], ["C", 0.8333, 0.5, 0.4758], ["C", 0.0, 0.8333, 0.4758], ["C", 0.0, 0.3333, 0.4758], ["Si", 0.1667, 0.6667, 0.4345], ["Si", 0.3333, 0.0, 0.4345], ["Si", 0.1667, 0.1667, 0.4345], ["Si", 0.3333, 0.5, 0.4345], ["Si", 0.5, 0.8333, 0.4345], ["Si", 0.5, 0.3333, 0.4345], ["Si", 0.6667, 0.6667, 0.4345], ["Si", 0.8333, 0.0, 0.4345], ["Si", 0.6667, 0.1667, 0.4345], ["Si", 0.8333, 0.5, 0.4345], ["Si", 0.0, 0.8333, 0.4345], ["Si", 0.0, 0.3333, 0.4345], ["C", 1.0, 0.5, 0.4209], ["C", 0.1667, 0.8333, 0.4209], ["C", 0.0, 0.0, 0.4209], ["C", 0.1667, 0.3333, 0.4209], ["C", 0.3333, 0.6667, 0.4209], ["C", 0.3333, 0.1667, 0.4209], ["C", 0.5, 0.5, 0.4209], ["C", 0.6667, 0.8333, 0.4209], ["C", 0.5, 1.0, 0.4209], ["C", 0.6667, 0.3333, 0.4209], ["C", 0.8333, 0.6667, 0.4209], ["C", 0.8333, 0.1667, 0.4209], ["Si", 1.0, 0.5, 0.3794], ["Si", 0.1667, 0.8333, 0.3794], ["Si", 0.0, 0.0, 0.3794], ["Si", 0.1667, 0.3333, 0.3794], ["Si", 0.3333, 0.6667, 0.3794], ["Si", 0.3333, 0.1667, 0.3794], ["Si", 0.5, 0.5, 0.3794], ["Si", 0.6667, 0.8333, 0.3794], ["Si", 0.5, 1.0, 0.3794], ["Si", 0.6667, 0.3333, 0.3794], ["Si", 0.8333, 0.6667, 0.3794], ["Si", 0.8333, 0.1667, 0.3794], ["C", 0.1667, 0.6667, 0.3656], ["C", 0.3333, 0.0, 0.3656], ["C", 0.1667, 0.1667, 0.3656], ["C", 0.3333, 0.5, 0.3656], ["C", 0.5, 0.8333, 0.3656], ["C", 0.5, 0.3333, 0.3656], ["C", 0.6667, 0.6667, 0.3656], ["C", 0.8333, 0.0, 0.3656], ["C", 0.6667, 0.1667, 0.3656], ["C", 0.8333, 0.5, 0.3656], ["C", 0.0, 0.8333, 0.3656], ["C", 0.0, 0.3333, 0.3656], ["H", 0.1667, 0.6667, 0.3422], ["H", 0.3333, 0.0, 0.3422], ["H", 0.1667, 0.1667, 0.3422], ["H", 0.3333, 0.5, 0.3422], ["H", 0.5, 0.8333, 0.3422], ["H", 0.5, 0.3333, 0.3422], ["H", 0.6667, 0.6667, 0.3422], ["H", 0.8333, 0.0, 0.3422], ["H", 0.6667, 0.1667, 0.3422], ["H", 0.8333, 0.5, 0.3422], ["H", 0.0, 0.8333, 0.3422], ["H", 0.0, 0.3333, 0.3422], ["Si", 0.0013, 0.5031, 0.0002], ["Si", 0.1667, 0.8349, 0.998], ["Si", 0.0068, 0.0058, 0.0009], ["Si", 0.1699, 0.3356, 0.0031], ["Si", 0.3379, 0.6688, 0.9983], ["Si", 0.3362, 0.17, 0.0023], ["Si", 0.5036, 0.5037, 0.9981], ["Si", 0.6714, 0.8362, 0.0005], ["Si", 0.4995, 0.9982, 0.9985], ["Si", 0.6666, 0.3326, 0.0001], ["Si", 0.8334, 0.6687, 0.0004], ["Si", 0.8333, 0.1662, 0.9989], ["C", 0.1699, 0.6699, 0.0124], ["C", 0.3338, 0.0004, 0.0129], ["C", 0.1701, 0.1691, 0.0154], ["C", 0.3363, 0.5029, 0.0134], ["C", 0.5021, 0.8349, 0.0133], ["C", 0.5021, 0.3361, 0.0137], ["C", 0.6679, 0.6682, 0.014], ["C", 0.8387, 0.0038, 0.0134], ["C", 0.6665, 0.165, 0.0129], ["C", 0.8335, 0.5006, 0.0138], ["C", 0.0025, 0.8366, 0.0132], ["C", 0.0003, 0.3344, 0.0135], ["Si", 0.1676, 0.6676, 0.0545], ["Si", 0.3334, 0.9996, 0.0549], ["Si", 0.1671, 0.1667, 0.0563], ["Si", 0.3345, 0.5014, 0.055], ["Si", 0.5, 0.8336, 0.0548], ["Si", 0.5006, 0.3343, 0.0552], ["Si", 0.6665, 0.6666, 0.0551], ["Si", 0.8342, 0.0006, 0.0551], ["Si", 0.6664, 0.1659, 0.0547], ["Si", 0.8331, 0.5, 0.0551], ["Si", 0.0005, 0.8339, 0.055], ["Si", 0.9995, 0.3335, 0.0552], ["C", 0.1667, 0.5, 0.0688], ["C", 0.3333, 0.8333, 0.0688], ["C", 0.1667, 1.0, 0.0688], ["C", 0.3333, 0.3333, 0.0688], ["C", 0.5, 0.6667, 0.0688], ["C", 0.5, 0.1667, 0.0688], ["C", 0.6667, 0.5, 0.0688], ["C", 0.8333, 0.8333, 0.0688], ["C", 0.6667, 1.0, 0.0688], ["C", 0.8333, 0.3333, 0.0688], ["C", 0.0, 0.6667, 0.0688], ["C", 0.0, 0.1667, 0.0688], ["Si", 0.1667, 0.5, 0.1102], ["Si", 0.3333, 0.8333, 0.1102], ["Si", 0.1667, 1.0, 0.1102], ["Si", 0.3333, 0.3333, 0.1102], ["Si", 0.5, 0.6667, 0.1102], ["Si", 0.5, 0.1667, 0.1102], ["Si", 0.6667, 0.5, 0.1102], ["Si", 0.8333, 0.8333, 0.1102], ["Si", 0.6667, 1.0, 0.1102], ["Si", 0.8333, 0.3333, 0.1102], ["Si", 0.0, 0.6667, 0.1102], ["Si", 0.0, 0.1667, 0.1102], ["C", 0.1667, 0.6667, 0.124], ["C", 0.3333, 0.0, 0.124], ["C", 0.1667, 0.1667, 0.124], ["C", 0.3333, 0.5, 0.124], ["C", 0.5, 0.8333, 0.124], ["C", 0.5, 0.3333, 0.124], ["C", 0.6667, 0.6667, 0.124], ["C", 0.8333, 0.0, 0.124], ["C", 0.6667, 0.1667, 0.124], ["C", 0.8333, 0.5, 0.124], ["C", 0.0, 0.8333, 0.124], ["C", 0.0, 0.3333, 0.124], ["Si", 0.1667, 0.6667, 0.1654], ["Si", 0.3333, 0.0, 0.1654], ["Si", 0.1667, 0.1667, 0.1654], ["Si", 0.3333, 0.5, 0.1654], ["Si", 0.5, 0.8333, 0.1654], ["Si", 0.5, 0.3333, 0.1654], ["Si", 0.6667, 0.6667, 0.1654], ["Si", 0.8333, 0.0, 0.1654], ["Si", 0.6667, 0.1667, 0.1654], ["Si", 0.8333, 0.5, 0.1654], ["Si", 0.0, 0.8333, 0.1654], ["Si", 0.0, 0.3333, 0.1654], ["C", 1.0, 0.5, 0.179], ["C", 0.1667, 0.8333, 0.179], ["C", 0.0, 0.0, 0.179], ["C", 0.1667, 0.3333, 0.179], ["C", 0.3333, 0.6667, 0.179], ["C", 0.3333, 0.1667, 0.179], ["C", 0.5, 0.5, 0.179], ["C", 0.6667, 0.8333, 0.179], ["C", 0.5, 1.0, 0.179], ["C", 0.6667, 0.3333, 0.179], ["C", 0.8333, 0.6667, 0.179], ["C", 0.8333, 0.1667, 0.179], ["Si", 1.0, 0.5, 0.2205], ["Si", 0.1667, 0.8333, 0.2205], ["Si", 0.0, 0.0, 0.2205], ["Si", 0.1667, 0.3333, 0.2205], ["Si", 0.3333, 0.6667, 0.2205], ["Si", 0.3333, 0.1667, 0.2205], ["Si", 0.5, 0.5, 0.2205], ["Si", 0.6667, 0.8333, 0.2205], ["Si", 0.5, 1.0, 0.2205], ["Si", 0.6667, 0.3333, 0.2205], ["Si", 0.8333, 0.6667, 0.2205], ["Si", 0.8333, 0.1667, 0.2205], ["C", 0.1667, 0.6667, 0.2343], ["C", 0.3333, 0.0, 0.2343], ["C", 0.1667, 0.1667, 0.2343], ["C", 0.3333, 0.5, 0.2343], ["C", 0.5, 0.8333, 0.2343], ["C", 0.5, 0.3333, 0.2343], ["C", 0.6667, 0.6667, 0.2343], ["C", 0.8333, 0.0, 0.2343], ["C", 0.6667, 0.1667, 0.2343], ["C", 0.8333, 0.5, 0.2343], ["C", 0.0, 0.8333, 0.2343], ["C", 0.0, 0.3333, 0.2343], ["H", 0.1667, 0.6667, 0.2577], ["H", 0.3333, 0.0, 0.2577], ["H", 0.1667, 0.1667, 0.2577], ["H", 0.3333, 0.5, 0.2577], ["H", 0.5, 0.8333, 0.2577], ["H", 0.5, 0.3333, 0.2577], ["H", 0.6667, 0.6667, 0.2577], ["H", 0.8333, 0.0, 0.2577], ["H", 0.6667, 0.1667, 0.2577], ["H", 0.8333, 0.5, 0.2577], ["H", 0.0, 0.8333, 0.2577], ["H", 0.0, 0.3333, 0.2577], ["N", 0.9653, 0.508, 0.6402], ["Si", 0.5036, 0.2335, 0.8791], ["O", 0.3415, 0.1728, 0.6361], ["Mg", 0.1153, 0.622, 0.732], ["O", 0.2747, 0.6618, 0.8103], ["O", 0.2877, 0.005, 0.6877], ["O", 0.9218, 0.6215, 0.7443], ["O", 0.3561, 0.5039, 0.68], ["Mg", 0.326, 0.9354, 0.8728], ["O", 0.9199, 0.5283, 0.799], ["O", 0.8345, 0.4867, 0.9059], ["O", 0.7385, 0.6208, 0.7825], ["Mg", 0.4629, 0.8565, 0.8086], ["O", 0.255, 0.4144, 0.803], ["Mg", 0.964, 0.2891, 0.7216], ["Mg", 0.4754, 0.7785, 0.877], ["O", 0.1769, 0.3419, 0.6372], ["Si", 0.8156, 0.5242, 0.6503], ["O", 0.5865, 0.0388, 0.7258], ["O", 0.5099, 0.6474, 0.8106], ["O", 0.0077, 0.5218, 0.8579], ["O", 0.5141, 0.3839, 0.8907], ["O", 0.3385, 0.6664, 0.6369], ["O", 0.8969, 0.7716, 0.9045], ["Si", 0.3422, 0.5581, 0.8244], ["Mg", 0.9261, 0.7996, 0.8303], ["O", 0.0203, 0.8812, 0.7059], ["Mg", 0.6407, 0.9643, 0.6555], ["O", 0.9932, 0.4949, 0.9644], ["Si", 0.0519, 0.2027, 0.8975], ["O", 0.5087, 0.3491, 0.8002], ["Mg", 0.1623, 0.6803, 0.6542], ["O", 0.6606, 0.329, 0.9642], ["O", 0.0383, 0.3521, 0.9052], ["O", 0.6608, 0.821, 0.6331], ["O", 0.3325, 0.6638, 0.7405], ["O", 0.5042, 0.0133, 0.6379], ["Mg", 0.304, 0.2777, 0.7831], ["Mg", 0.8626, 0.3449, 0.8849], ["O", 0.6219, 0.8063, 0.9064], ["Mg", 0.1755, 0.549, 0.8822], ["Si", 0.4585, 0.6376, 0.6558], ["O", 0.6931, 0.2863, 0.7528], ["Mg", 0.8341, 0.6981, 0.7167], ["Si", 0.6682, 0.1245, 0.845], ["Mg", 0.5303, 0.6818, 0.9428], ["O", 0.8073, 0.1486, 0.6375], ["Mg", 0.8212, 0.8831, 0.8843], ["O", 0.2255, 0.1027, 0.8075], ["Mg", 0.605, 0.4196, 0.7629], ["Si", 0.6515, 0.2132, 0.719], ["O", 0.3491, 0.148, 0.8604], ["Mg", 0.4692, 0.6145, 0.7182], ["O", 0.1357, 0.7117, 0.6939], ["Mg", 0.8811, 0.3479, 0.7805], ["O", 0.3261, 0.1779, 0.9649], ["O", 0.1054, 0.2232, 0.8631], ["Mg", 0.6118, 0.5391, 0.8215], ["Mg", 0.8252, 0.4983, 0.9469], ["O", 0.4853, 0.9955, 0.9623], ["O", 0.4561, 0.4428, 0.7418], ["Mg", 0.7412, 0.9902, 0.9351], ["O", 0.1636, 0.3125, 0.9664], ["Mg", 0.8068, 0.4448, 0.8359], ["Mg", 0.3233, 0.3539, 0.8783], ["Mg", 0.1433, 0.0576, 0.8463], ["O", 0.9061, 0.0949, 0.7303], ["Mg", 0.4963, 0.1716, 0.9443], ["O", 0.9082, 0.0607, 0.909], ["O", 0.3513, 0.6769, 0.9623], ["Mg", 0.9856, 0.8348, 0.9423], ["Mg", 0.6266, 0.0959, 0.7774], ["O", 0.6797, 0.8441, 0.9652], ["Mg", 0.165, 0.024, 0.6565], ["N", 0.6389, 0.2651, 0.8554], ["O", 0.6774, 0.3654, 0.6374], ["O", 0.1625, 0.8368, 0.9617], ["O", 0.1226, 0.8362, 0.8521], ["Si", 0.1873, 0.185, 0.9499], ["Mg", 0.0091, 0.34, 0.9477], ["O", 0.1669, 0.8449, 0.6355], ["O", 0.2089, 0.2191, 0.6888], ["Mg", 0.4111, 0.8748, 0.7476], ["Si", 0.1699, 0.8692, 0.7063], ["Mg", 0.9215, 0.1414, 0.8364], ["O", 0.8003, 0.1511, 0.8679], ["O", 0.2309, 0.1405, 0.7482], ["N", 0.3457, 0.5498, 0.8611], ["O", 0.8198, 0.6558, 0.6303], ["O", 0.5431, 0.764, 0.6803], ["Mg", 0.4271, 0.1545, 0.8182], ["Mg", 0.8239, 0.8101, 0.6534], ["Mg", 0.0685, 0.0753, 0.7211], ["O", 0.684, 0.7462, 0.7314], ["O", 0.0433, 0.4303, 0.7531], ["O", 0.4169, 0.9995, 0.7862], ["O", 0.4712, 0.1125, 0.9045], ["Mg", 0.3689, 0.2605, 0.718], ["O", 0.5363, 0.246, 0.7028], ["Mg", 0.7069, 0.5585, 0.8906], ["O", 0.8425, 0.6712, 0.965], ["Mg", 0.7121, 0.9443, 0.7338], ["Si", 0.9038, 0.6471, 0.7783], ["O", 0.7955, 0.5839, 0.6811], ["Mg", 0.2132, 0.9787, 0.7744], ["Mg", 0.3165, 0.8163, 0.9406], ["O", 0.506, 0.5125, 0.9631], ["O", 0.5935, 0.8922, 0.7722], ["O", 0.9205, 0.9614, 0.8448], ["N", 0.7802, 0.6139, 0.849], ["Mg", 0.6203, 0.7201, 0.7731], ["O", 0.7953, 0.2716, 0.699], ["N", 0.5129, 0.9554, 0.8482], ["Mg", 0.9065, 0.3162, 0.662], ["O", 0.2907, 0.76, 0.8982], ["O", 0.5052, 0.5406, 0.6352], ["Mg", 0.4645, 0.1442, 0.6635], ["O", 0.8384, 0.1652, 0.9629], ["Mg", 0.1054, 0.6735, 0.8252], ["Mg", 0.972, 0.6745, 0.8791], ["Si", 0.2028, 0.3506, 0.6724], ["N", 0.7712, 0.1873, 0.8116], ["O", 0.0758, 0.3709, 0.6864], ["N", 0.9841, 0.9908, 0.639], ["O", 0.0267, 0.798, 0.7926], ["O", 0.0422, 0.0288, 0.9636], ["N", 0.1997, 0.2174, 0.9148], ["Mg", 0.2346, 0.5229, 0.7709], ["O", 0.219, 0.8581, 0.7399]]}, "structure_after_r2scan": {"lattice_angstrom": [[9.228, 5.328, 0.0], [-9.228, 5.328, 0.0], [0.0, 0.0, 45.683]], "sites_fractional": [["Si", 0.9903, 0.4969, 0.6015], ["Si", 0.1637, 0.8361, 0.6001], ["Si", 0.9944, 0.9983, 0.603], ["Si", 0.1659, 0.3304, 0.6011], ["Si", 0.3327, 0.6659, 0.5991], ["Si", 0.3323, 0.1674, 0.6009], ["Si", 0.5005, 0.5063, 0.5994], ["Si", 0.6667, 0.8334, 0.5973], ["Si", 0.4965, 0.0018, 0.6013], ["Si", 0.6645, 0.3359, 0.5998], ["Si", 0.8324, 0.6671, 0.5954], ["Si", 0.8267, 0.1606, 0.6013], ["C", 0.1634, 0.6646, 0.5879], ["C", 0.3323, 0.0011, 0.5864], ["C", 0.1648, 0.1658, 0.5873], ["C", 0.3305, 0.499, 0.5863], ["C", 0.4972, 0.8343, 0.5865], ["C", 0.4985, 0.3366, 0.5873], ["C", 0.6652, 0.6671, 0.5841], ["C", 0.8316, 0.0009, 0.5857], ["C", 0.6636, 0.1679, 0.5871], ["C", 0.8302, 0.498, 0.5847], ["C", 0.9989, 0.8346, 0.5853], ["C", 0.9972, 0.3316, 0.5886], ["Si", 0.1657, 0.6659, 0.5454], ["Si", 0.3332, 0.0003, 0.5451], ["Si", 0.1658, 0.1659, 0.5456], ["Si", 0.3325, 0.4992, 0.5448], ["Si", 0.4993, 0.834, 0.5448], ["Si", 0.4996, 0.3338, 0.5452], ["Si", 0.6662, 0.6666, 0.5437], ["Si", 0.8338, 0.0006, 0.5449], ["Si", 0.6659, 0.1667, 0.5453], ["Si", 0.833, 0.499, 0.5441], ["Si", 0.0005, 0.8347, 0.5446], ["Si", 0.9994, 0.3326, 0.5458], ["C", 0.1667, 0.5, 0.5311], ["C", 0.3333, 0.8333, 0.5311], ["C", 0.1667, 1.0, 0.5311], ["C", 0.3333, 0.3333, 0.5311], ["C", 0.5, 0.6667, 0.5311], ["C", 0.5, 0.1667, 0.5311], ["C", 0.6667, 0.5, 0.5311], ["C", 0.8333, 0.8333, 0.5311], ["C", 0.6667, 1.0, 0.5311], ["C", 0.8333, 0.3333, 0.5311], ["C", 0.0, 0.6667, 0.5311], ["C", 0.0, 0.1667, 0.5311], ["Si", 0.1667, 0.5, 0.4896], ["Si", 0.3333, 0.8333, 0.4896], ["Si", 0.1667, 1.0, 0.4896], ["Si", 0.3333, 0.3333, 0.4896], ["Si", 0.5, 0.6667, 0.4896], ["Si", 0.5, 0.1667, 0.4896], ["Si", 0.6667, 0.5, 0.4896], ["Si", 0.8333, 0.8333, 0.4896], ["Si", 0.6667, 1.0, 0.4896], ["Si", 0.8333, 0.3333, 0.4896], ["Si", 0.0, 0.6667, 0.4896], ["Si", 0.0, 0.1667, 0.4896], ["C", 0.1667, 0.6667, 0.4758], ["C", 0.3333, 0.0, 0.4758], ["C", 0.1667, 0.1667, 0.4758], ["C", 0.3333, 0.5, 0.4758], ["C", 0.5, 0.8333, 0.4758], ["C", 0.5, 0.3333, 0.4758], ["C", 0.6667, 0.6667, 0.4758], ["C", 0.8333, 0.0, 0.4758], ["C", 0.6667, 0.1667, 0.4758], ["C", 0.8333, 0.5, 0.4758], ["C", 0.0, 0.8333, 0.4758], ["C", 0.0, 0.3333, 0.4758], ["Si", 0.1667, 0.6667, 0.4345], ["Si", 0.3333, 0.0, 0.4345], ["Si", 0.1667, 0.1667, 0.4345], ["Si", 0.3333, 0.5, 0.4345], ["Si", 0.5, 0.8333, 0.4345], ["Si", 0.5, 0.3333, 0.4345], ["Si", 0.6667, 0.6667, 0.4345], ["Si", 0.8333, 0.0, 0.4345], ["Si", 0.6667, 0.1667, 0.4345], ["Si", 0.8333, 0.5, 0.4345], ["Si", 0.0, 0.8333, 0.4345], ["Si", 0.0, 0.3333, 0.4345], ["C", 1.0, 0.5, 0.4209], ["C", 0.1667, 0.8333, 0.4209], ["C", 0.0, 0.0, 0.4209], ["C", 0.1667, 0.3333, 0.4209], ["C", 0.3333, 0.6667, 0.4209], ["C", 0.3333, 0.1667, 0.4209], ["C", 0.5, 0.5, 0.4209], ["C", 0.6667, 0.8333, 0.4209], ["C", 0.5, 1.0, 0.4209], ["C", 0.6667, 0.3333, 0.4209], ["C", 0.8333, 0.6667, 0.4209], ["C", 0.8333, 0.1667, 0.4209], ["Si", 1.0, 0.5, 0.3794], ["Si", 0.1667, 0.8333, 0.3794], ["Si", 0.0, 0.0, 0.3794], ["Si", 0.1667, 0.3333, 0.3794], ["Si", 0.3333, 0.6667, 0.3794], ["Si", 0.3333, 0.1667, 0.3794], ["Si", 0.5, 0.5, 0.3794], ["Si", 0.6667, 0.8333, 0.3794], ["Si", 0.5, 1.0, 0.3794], ["Si", 0.6667, 0.3333, 0.3794], ["Si", 0.8333, 0.6667, 0.3794], ["Si", 0.8333, 0.1667, 0.3794], ["C", 0.1667, 0.6667, 0.3656], ["C", 0.3333, 0.0, 0.3656], ["C", 0.1667, 0.1667, 0.3656], ["C", 0.3333, 0.5, 0.3656], ["C", 0.5, 0.8333, 0.3656], ["C", 0.5, 0.3333, 0.3656], ["C", 0.6667, 0.6667, 0.3656], ["C", 0.8333, 0.0, 0.3656], ["C", 0.6667, 0.1667, 0.3656], ["C", 0.8333, 0.5, 0.3656], ["C", 0.0, 0.8333, 0.3656], ["C", 0.0, 0.3333, 0.3656], ["H", 0.1667, 0.6667, 0.3422], ["H", 0.3333, 0.0, 0.3422], ["H", 0.1667, 0.1667, 0.3422], ["H", 0.3333, 0.5, 0.3422], ["H", 0.5, 0.8333, 0.3422], ["H", 0.5, 0.3333, 0.3422], ["H", 0.6667, 0.6667, 0.3422], ["H", 0.8333, 0.0, 0.3422], ["H", 0.6667, 0.1667, 0.3422], ["H", 0.8333, 0.5, 0.3422], ["H", 0.0, 0.8333, 0.3422], ["H", 0.0, 0.3333, 0.3422], ["Si", 0.0017, 0.5008, 0.9999], ["Si", 0.1666, 0.8325, 0.9979], ["Si", 0.0063, 0.0028, 0.0011], ["Si", 0.1699, 0.3329, 0.0028], ["Si", 0.3378, 0.6664, 0.9984], ["Si", 0.3364, 0.1678, 0.0026], ["Si", 0.503, 0.5004, 0.9983], ["Si", 0.6708, 0.8337, 0.0005], ["Si", 0.499, 0.9957, 0.9989], ["Si", 0.6666, 0.3308, 0.0002], ["Si", 0.8331, 0.6661, 0.0003], ["Si", 0.8322, 0.1632, 0.9986], ["C", 0.1698, 0.6678, 0.0124], ["C", 0.3333, 0.9983, 0.0131], ["C", 0.1699, 0.167, 0.0154], ["C", 0.3357, 0.5003, 0.0134], ["C", 0.5021, 0.8327, 0.0135], ["C", 0.5022, 0.334, 0.0139], ["C", 0.6678, 0.6661, 0.014], ["C", 0.8382, 0.0015, 0.0134], ["C", 0.6666, 0.1633, 0.013], ["C", 0.834, 0.4988, 0.0137], ["C", 0.0021, 0.834, 0.0132], ["C", 0.0004, 0.332, 0.0132], ["Si", 0.1675, 0.6672, 0.0544], ["Si", 0.3332, 0.9991, 0.0548], ["Si", 0.1671, 0.1664, 0.0562], ["Si", 0.3342, 0.5008, 0.0549], ["Si", 0.5, 0.8331, 0.0547], ["Si", 0.5007, 0.334, 0.0551], ["Si", 0.6664, 0.6661, 0.0549], ["Si", 0.8341, 0.0002, 0.055], ["Si", 0.6665, 0.1656, 0.0546], ["Si", 0.8331, 0.4996, 0.055], ["Si", 0.0004, 0.8334, 0.0549], ["Si", 0.9995, 0.333, 0.055], ["C", 0.1667, 0.5, 0.0688], ["C", 0.3333, 0.8333, 0.0688], ["C", 0.1667, 1.0, 0.0688], ["C", 0.3333, 0.3333, 0.0688], ["C", 0.5, 0.6667, 0.0688], ["C", 0.5, 0.1667, 0.0688], ["C", 0.6667, 0.5, 0.0688], ["C", 0.8333, 0.8333, 0.0688], ["C", 0.6667, 1.0, 0.0688], ["C", 0.8333, 0.3333, 0.0688], ["C", 0.0, 0.6667, 0.0688], ["C", 0.0, 0.1667, 0.0688], ["Si", 0.1667, 0.5, 0.1102], ["Si", 0.3333, 0.8333, 0.1102], ["Si", 0.1667, 1.0, 0.1102], ["Si", 0.3333, 0.3333, 0.1102], ["Si", 0.5, 0.6667, 0.1102], ["Si", 0.5, 0.1667, 0.1102], ["Si", 0.6667, 0.5, 0.1102], ["Si", 0.8333, 0.8333, 0.1102], ["Si", 0.6667, 1.0, 0.1102], ["Si", 0.8333, 0.3333, 0.1102], ["Si", 0.0, 0.6667, 0.1102], ["Si", 0.0, 0.1667, 0.1102], ["C", 0.1667, 0.6667, 0.124], ["C", 0.3333, 0.0, 0.124], ["C", 0.1667, 0.1667, 0.124], ["C", 0.3333, 0.5, 0.124], ["C", 0.5, 0.8333, 0.124], ["C", 0.5, 0.3333, 0.124], ["C", 0.6667, 0.6667, 0.124], ["C", 0.8333, 0.0, 0.124], ["C", 0.6667, 0.1667, 0.124], ["C", 0.8333, 0.5, 0.124], ["C", 0.0, 0.8333, 0.124], ["C", 0.0, 0.3333, 0.124], ["Si", 0.1667, 0.6667, 0.1654], ["Si", 0.3333, 0.0, 0.1654], ["Si", 0.1667, 0.1667, 0.1654], ["Si", 0.3333, 0.5, 0.1654], ["Si", 0.5, 0.8333, 0.1654], ["Si", 0.5, 0.3333, 0.1654], ["Si", 0.6667, 0.6667, 0.1654], ["Si", 0.8333, 0.0, 0.1654], ["Si", 0.6667, 0.1667, 0.1654], ["Si", 0.8333, 0.5, 0.1654], ["Si", 0.0, 0.8333, 0.1654], ["Si", 0.0, 0.3333, 0.1654], ["C", 1.0, 0.5, 0.179], ["C", 0.1667, 0.8333, 0.179], ["C", 0.0, 0.0, 0.179], ["C", 0.1667, 0.3333, 0.179], ["C", 0.3333, 0.6667, 0.179], ["C", 0.3333, 0.1667, 0.179], ["C", 0.5, 0.5, 0.179], ["C", 0.6667, 0.8333, 0.179], ["C", 0.5, 1.0, 0.179], ["C", 0.6667, 0.3333, 0.179], ["C", 0.8333, 0.6667, 0.179], ["C", 0.8333, 0.1667, 0.179], ["Si", 1.0, 0.5, 0.2205], ["Si", 0.1667, 0.8333, 0.2205], ["Si", 0.0, 0.0, 0.2205], ["Si", 0.1667, 0.3333, 0.2205], ["Si", 0.3333, 0.6667, 0.2205], ["Si", 0.3333, 0.1667, 0.2205], ["Si", 0.5, 0.5, 0.2205], ["Si", 0.6667, 0.8333, 0.2205], ["Si", 0.5, 1.0, 0.2205], ["Si", 0.6667, 0.3333, 0.2205], ["Si", 0.8333, 0.6667, 0.2205], ["Si", 0.8333, 0.1667, 0.2205], ["C", 0.1667, 0.6667, 0.2343], ["C", 0.3333, 0.0, 0.2343], ["C", 0.1667, 0.1667, 0.2343], ["C", 0.3333, 0.5, 0.2343], ["C", 0.5, 0.8333, 0.2343], ["C", 0.5, 0.3333, 0.2343], ["C", 0.6667, 0.6667, 0.2343], ["C", 0.8333, 0.0, 0.2343], ["C", 0.6667, 0.1667, 0.2343], ["C", 0.8333, 0.5, 0.2343], ["C", 0.0, 0.8333, 0.2343], ["C", 0.0, 0.3333, 0.2343], ["H", 0.1667, 0.6667, 0.2577], ["H", 0.3333, 0.0, 0.2577], ["H", 0.1667, 0.1667, 0.2577], ["H", 0.3333, 0.5, 0.2577], ["H", 0.5, 0.8333, 0.2577], ["H", 0.5, 0.3333, 0.2577], ["H", 0.6667, 0.6667, 0.2577], ["H", 0.8333, 0.0, 0.2577], ["H", 0.6667, 0.1667, 0.2577], ["H", 0.8333, 0.5, 0.2577], ["H", 0.0, 0.8333, 0.2577], ["H", 0.0, 0.3333, 0.2577], ["N", 0.9639, 0.5003, 0.6397], ["Si", 0.5055, 0.2094, 0.8786], ["O", 0.3398, 0.1649, 0.6364], ["Mg", 0.1147, 0.5965, 0.7309], ["O", 0.2718, 0.6369, 0.8101], ["O", 0.2843, 0.9898, 0.6878], ["O", 0.9244, 0.5987, 0.7439], ["O", 0.3527, 0.4925, 0.68], ["Mg", 0.3245, 0.9076, 0.8713], ["O", 0.9178, 0.5015, 0.7985], ["O", 0.8308, 0.4644, 0.9058], ["O", 0.7347, 0.5909, 0.7817], ["Mg", 0.4644, 0.829, 0.8086], ["O", 0.2471, 0.387, 0.8038], ["Mg", 0.9566, 0.2629, 0.7212], ["Mg", 0.475, 0.7571, 0.8773], ["O", 0.1763, 0.3354, 0.6374], ["Si", 0.8144, 0.5147, 0.6501], ["O", 0.582, 0.0144, 0.7264], ["O", 0.504, 0.6173, 0.8101], ["O", 0.0048, 0.4981, 0.8577], ["O", 0.5129, 0.3613, 0.8884], ["O", 0.3379, 0.6605, 0.637], ["O", 0.8962, 0.7512, 0.9044], ["Si", 0.3374, 0.533, 0.8246], ["Mg", 0.9228, 0.7764, 0.83], ["O", 0.0189, 0.8614, 0.7063], ["Mg", 0.6426, 0.9636, 0.6556], ["O", 0.9941, 0.491, 0.9641], ["Si", 0.0532, 0.185, 0.8979], ["O", 0.5044, 0.3203, 0.8007], ["Mg", 0.1603, 0.6724, 0.6535], ["O", 0.661, 0.3266, 0.9644], ["O", 0.0354, 0.3319, 0.905], ["O", 0.6616, 0.8215, 0.633], ["O", 0.329, 0.6403, 0.7403], ["O", 0.5028, 0.0062, 0.6376], ["Mg", 0.2986, 0.2506, 0.7847], ["Mg", 0.8565, 0.3207, 0.8846], ["O", 0.6228, 0.7916, 0.9065], ["Mg", 0.1727, 0.5296, 0.8823], ["Si", 0.4542, 0.6279, 0.6562], ["O", 0.6929, 0.2614, 0.7531], ["Mg", 0.8344, 0.676, 0.7166], ["Si", 0.6698, 0.0982, 0.845], ["Mg", 0.5289, 0.6748, 0.9434], ["O", 0.8073, 0.1449, 0.637], ["Mg", 0.8205, 0.8648, 0.8848], ["O", 0.222, 0.0742, 0.8082], ["Mg", 0.5985, 0.3904, 0.7631], ["Si", 0.6467, 0.1882, 0.7194], ["O", 0.3504, 0.1131, 0.8605], ["Mg", 0.468, 0.5949, 0.7179], ["O", 0.1391, 0.6963, 0.6937], ["Mg", 0.8828, 0.3214, 0.7808], ["O", 0.3277, 0.1743, 0.9653], ["O", 0.1073, 0.2016, 0.8636], ["Mg", 0.6078, 0.5119, 0.8215], ["Mg", 0.8261, 0.4938, 0.9467], ["O", 0.4841, 0.9906, 0.9629], ["O", 0.4515, 0.4242, 0.7432], ["Mg", 0.7439, 0.983, 0.935], ["O", 0.1634, 0.3078, 0.9661], ["Mg", 0.8058, 0.4224, 0.8358], ["Mg", 0.324, 0.3397, 0.8792], ["Mg", 0.1436, 0.0321, 0.8473], ["O", 0.9009, 0.0694, 0.7301], ["Mg", 0.4981, 0.1665, 0.9449], ["O", 0.9128, 0.0407, 0.9098], ["O", 0.3509, 0.6726, 0.9625], ["Mg", 0.9849, 0.8287, 0.9421], ["Mg", 0.6267, 0.0678, 0.7773], ["O", 0.6782, 0.8389, 0.9652], ["Mg", 0.1635, 0.0122, 0.6566], ["N", 0.6422, 0.2405, 0.8553], ["O", 0.6757, 0.3594, 0.6368], ["O", 0.1624, 0.8328, 0.9616], ["O", 0.1206, 0.8108, 0.852], ["Si", 0.1881, 0.1791, 0.9505], ["Mg", 0.0076, 0.3346, 0.9475], ["O", 0.1645, 0.8377, 0.6355], ["O", 0.2076, 0.2081, 0.6893], ["Mg", 0.4078, 0.8504, 0.748], ["Si", 0.17, 0.8518, 0.7066], ["Mg", 0.9242, 0.1187, 0.8367], ["O", 0.8009, 0.1251, 0.8684], ["O", 0.2276, 0.1196, 0.7488], ["N", 0.3439, 0.5303, 0.8614], ["O", 0.8185, 0.6507, 0.6315], ["O", 0.5441, 0.7522, 0.6805], ["Mg", 0.4241, 0.1236, 0.8179], ["Mg", 0.8205, 0.8091, 0.6532], ["Mg", 0.0664, 0.0547, 0.7215], ["O", 0.6818, 0.7207, 0.7307], ["O", 0.0426, 0.4032, 0.7527], ["O", 0.4163, 0.9732, 0.7865], ["O", 0.4819, 0.1006, 0.9057], ["Mg", 0.3648, 0.2428, 0.7188], ["O", 0.532, 0.2252, 0.7043], ["Mg", 0.7042, 0.5373, 0.8899], ["O", 0.842, 0.6665, 0.9648], ["Mg", 0.7074, 0.9167, 0.7334], ["Si", 0.9011, 0.6196, 0.7778], ["O", 0.7927, 0.5577, 0.6821], ["Mg", 0.2091, 0.9532, 0.7747], ["Mg", 0.3168, 0.8114, 0.9406], ["O", 0.504, 0.5055, 0.9633], ["O", 0.5906, 0.8625, 0.7719], ["O", 0.9216, 0.9386, 0.8456], ["N", 0.7789, 0.59, 0.8484], ["Mg", 0.6138, 0.6871, 0.7722], ["O", 0.7864, 0.2413, 0.6984], ["N", 0.5135, 0.9299, 0.848], ["Mg", 0.9055, 0.3094, 0.6621], ["O", 0.29, 0.7407, 0.8984], ["O", 0.5049, 0.5367, 0.6352], ["Mg", 0.4603, 0.1321, 0.6638], ["O", 0.8372, 0.1602, 0.9624], ["Mg", 0.1019, 0.6487, 0.8249], ["Mg", 0.969, 0.6516, 0.879], ["Si", 0.1997, 0.3386, 0.6726], ["N", 0.7725, 0.1573, 0.8116], ["O", 0.0721, 0.3575, 0.6869], ["N", 0.9846, 0.9876, 0.6393], ["O", 0.0219, 0.7713, 0.7924], ["O", 0.0431, 0.024, 0.9639], ["N", 0.2033, 0.2064, 0.9152], ["Mg", 0.2348, 0.495, 0.7702], ["O", 0.2196, 0.84, 0.7399]]}, "definitions": "The barrier for holes is the channel's valence edge less the insulator's, and that for electrons is the insulator's conduction edge less the channel's. By our own rule, the glass's valence edge passes over one filled level for every 20 anions, which in oxides usually puts it 0.2 to 0.7 eV under the highest, and with nitrogen can put it further. Its conduction edge passes over up to as many empty levels that are spread over fewer than ten atoms.", "run_times": ["r²SCAN and HSE06 on the channel's crystal (8 atoms): 8 s on 16 vCPUs (Intel Xeon).", "melt, quench and vibrations of the glass with PET-MAD, 6 runs (129 atoms): 1,455 to 1,826 s each on 4 vCPUs (Intel Xeon).", "r²SCAN relaxation of the glass in the DFT code, 6 runs (129 atoms): 192 to 346 s each on 16 vCPUs (Intel Xeon).", "levels of the glass in the DFT code, once with HSE06 and twice with dielectric-dependent PBE0, 6 runs (129 atoms): 408 to 715 s each on 16 vCPUs (Intel Xeon).", "melt and quench of the insulator on the channel with PET-MAD, 10 runs (297 atoms): 570 to 1,697 s each on 16 vCPUs (AMD EPYC, Intel Xeon).", "r²SCAN relaxation of the stack in the DFT code, 10 runs (393 atoms): 175 to 640 s each on 16 vCPUs (Intel Xeon)."]}